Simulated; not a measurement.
{"formula": "Dy3CuGeSe7", "space_group": "P6_3", "property": "point defect", "of": {"defect": "Mg on Cu's site"}, "method": {"name": "r²SCAN supercell at one k-point, searched from several starting structures in PBEsol, corrected for its size, and set against HSE06's band edges", "program": "VASP 6.6.1, with our DFT code for the band edges and the permittivity, and pydefect 0.10.1 for the correction"}, "notes": ["Charges from +1 to −1 were calculated, in a supercell of 48 atoms whose images lie 10.2 Å apart. There, at one mean-value k-point, away from Γ, VASP relaxed ten defect structures with PBEsol, and then, with r²SCAN, the best at each charge that the defect held. A relaxation stops, often at its first step in the second functional, once it is predicted to gain under 4 meV more in the first or 8 meV in the second, and that gain is counted. One that runs out of steps may have up to 50 meV left. The size correction (after Kumagai and Oba) uses a static permittivity of 16.3 to 16.6 by axis.", "Aligned by the mean electrostatic potential, HSE06's valence-band top lies 0.38 eV below r²SCAN's, and its conduction-band bottom 0.18 eV above r²SCAN's, whose gap is 1.48 eV with the supercell's settings. The 4f electrons of Dy are held in the core, so any band edge, level or trapping that they would bring is left out. Unless it is said below, a deep level stays put while those edges move, so its depth changes by that edge's shift.", "Only the nearest neighbours are listed, so longer bonds may be left out.", "The remaining notes are on the crystal's structure and ground state.", "Dy is calculated as trivalent, with its 4f electrons held in the core, so their moment and levels are left out. Its PAW file is pslibrary's, regenerated with an added f projector that was set by agreement with VASP.", "r²SCAN puts Cu's and Ag's filled d levels too high, so such a compound's gap is typically 0.6 to 1.1 eV too narrow, and can close."], "caution": "Some of these results are doubtful; see the notes after them.", "structure": {"cell": {"a": 10.234, "c": 6.168}, "sites": [["Dy", "6c", 0.1411, 0.3574, 0], ["Cu", "2a", 0, 0, 0.4271], ["Ge", "2b", "1/3", "2/3", 0.5832], ["Se", "2b", "1/3", "2/3", 0.2031], ["Se", "6c", 0.0931, 0.5719, 0.746], ["Se", "6c", 0.107, 0.262, 0.4485]], "relaxed_in": "r²SCAN", "starting_structure": "a measured one from the Crystallography Open Database"}, "values": {"host_band_gap_eV": 2.04, "stable_charges": [1, 0], "transition_levels": [{"charges": "+1/0", "above_valence_band_eV": 2.01, "below_conduction_band_eV": 0.02, "kind": "shallow donor"}], "formation_energy_with_fermi_level_at_valence_band_top_eV": {"+1": -0.24, "0": 1.77}, "formation_energy_with_fermi_level_in_mid_gap_eV": 0.78, "growth_for_these_energies": {"favours_the_defect": "most", "chemical_potentials_from_elements_at_0_K_eV": {"Mg": -2.52, "Cu": -0.2}, "in_equilibrium_with": ["the phases into which the crystal would decompose, in its place", "elemental Ge", "solid GeSe₂ from the Materials Project", "solid Cu₅Ge₂Se₇ (structure by analogy)", "solid Mg₂GeSe₄ from the Materials Project"]}}, "ground_state": {"method": "r²SCAN", "program": "our DFT code", "energy_above_hull_meV_per_atom": 7, "magnetic_order_without_4f_moments": "none"}, "notes_on_the_results": {"notes": ["The level (+1/0) is shallow: no deeper state of its electron was found by a search that began in PBEsol, and a hydrogen-like model with a calculated band mass of 0.47 free-electron masses binds it by roughly 0.024 eV.", "At a charge of +1, it has 6 Se at 2.55 to 3.01 Å and 1 Cu at 2.61 Å, where Cu had 3 Se at 2.34 Å, and lies 1.1 Å off the site.", "These energies put the crystal 7 meV per atom above its competing phases of other formulas, which is within the functional's error, so it is taken as level with them, which narrows the chemical potentials' range or fixes them.", "At a charge of −1 the extra electrons spread widely from each of the search's usual starting structures that settled in PBEsol, whose conduction band lies too low. So four distorted starting structures were relaxed again at a k-point where that band lies 0.29 eV higher. None gave a settled structure with those electrons localised in the gap. A DX centre isn't ruled out.", "These further numbers aren't settled. A state at a charge of −1 isn't counted, since a carrier is too loosely held for this method to be trusted on its energy. If it is counted, then by r²SCAN's own states, at +1 and −1, (+1/−1) lies 0.04 eV below the conduction-band bottom. A carrier in a wide orbital is counted from its band edge there, and moves with it from r²SCAN to HSE06. The energy of so spread an electron depends on the cell. At its one k-point, the perfect crystal's lowest empty level lies 0.19 eV above the conduction-band bottom.", "With the Fermi level less than 0.24 eV above the valence-band top its energy is below zero, so it would form until it had pushed the Fermi level back."], "on_the_method": {"known_error": "Twenty donors' levels were 0.15 eV from measured ones on average, but the seven deeper than 0.1 eV were 0.4 off and the worst 1.4; formation energies were 0.5 eV off for Schottky and Frenkel pairs, nearly all in halides, and a like calculation of neutral oxygen vacancies was 0.8 eV off."}}, "run_times": {"this_property": ["Our DFT code, r²SCAN single point (24 atoms, 36 k-points): 47 s on 4 vCPUs (AMD EPYC).", "Our DFT code, HSE06 single point with band energies (24 atoms, 45 k-points, bands at 2 k-points): 5.0 min on 32 vCPUs (AMD EPYC).", "Our DFT code, r²SCAN single point with band energies (24 atoms, 45 k-points, bands at 4 k-points): 56 s on 4 vCPUs (AMD EPYC).", "Our DFT code, r²SCAN DFPT Γ-point phonons, permittivity and Born charges with their ground state (24 atoms, 45 k-points, 288-point k-mesh for the field's response in a reduced basis): 59 min on 16 vCPUs (AMD EPYC).", "pydefect, finite-size charge corrections, 10 runs: 2 to 3 s each on 4 vCPUs (AMD EPYC), summing to 23 s.", "Its runs, timed or not, include those on the perfect crystal, and any on an element, but not those behind its hull of competing phases."]}}